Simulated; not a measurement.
{"formula": "CoNi3", "space_group": "Pmm2", "property": "electric field gradients and quadrupole couplings", "method": {"name": "r²SCAN", "program": "our DFT code", "known_error": "In our tests on 74 crystals, none a known magnet or with a U, 83 quadrupole couplings lay typically 10% from the measured ones, but small ones can be far off, and in four salts with nearly degenerate d orbitals Fe's Mössbauer splittings were mostly 1.6 to 3 times too large."}, "notes": ["The gradients are for atoms at rest. Vzz is the tensor's principal value of largest size. A coupling is the size of eQVzz/h, for the isotope's tabulated quadrupole moment Q (Stone, IAEA, INDC(NDS)-0833, 2021). A site's number counts its element's sites in the structure's order.", "The gradients are those of the magnetic state, whose order, uneven filling of the orbitals or slight distortion can give a site a gradient or an asymmetry that the structure's symmetry forbids. Where it makes a site's atoms differ, the largest is given. An NQR line leaves out the hyperfine field of that order, which would split it.", "The remaining notes are on the crystal's structure and ground state.", "r²SCAN puts the magnetic metals Cr, Fe and Co too low in energy beside many of their compounds, so one that has been made can seem unstable, most of all where that element is among its competing phases.", "r²SCAN can give a metal moments that are too large, or that the real one lacks, and can choose the wrong order."], "caution": "Some of these results are doubtful; see the notes after them.", "structure": {"cell": {"a": 2.452, "b": 4.018, "c": 4.29}, "sites": [["Co", "1a", 0, 0, 0], ["Ni", "1b", 0, 0.5, 0.3256], ["Ni", "1c", 0.5, 0, 0.4986], ["Ni", "1d", 0.5, 0.5, 0.8252]], "relaxed_in": "r²SCAN", "starting_structure": "a calculated one from the Alexandria database"}, "values": {"sites": {"Co": {"Vzz_1e21_V_per_m2": 0.71, "asymmetry": 0.2, "Vzz_axis": "along b", "isotope": "59Co", "quadrupole_coupling_size_MHz": 7.2, "highest_NQR_line_MHz": 1.54}, "Ni1": {"Vzz_1e21_V_per_m2": -0.75, "asymmetry": 0.39, "isotope": "61Ni", "quadrupole_coupling_size_MHz": 2.93, "highest_NQR_line_MHz": 1.5}, "Ni2": {"Vzz_1e21_V_per_m2": -0.48, "asymmetry": 0.49, "isotope": "61Ni", "quadrupole_coupling_size_MHz": 1.89, "highest_NQR_line_MHz": 0.982}, "Ni3": {"Vzz_1e21_V_per_m2": 0.36, "asymmetry": 0.73, "isotope": "61Ni", "quadrupole_coupling_size_MHz": 1.43, "highest_NQR_line_MHz": 0.774}}}, "ground_state": {"method": "r²SCAN", "program": "our DFT code", "energy_above_hull_meV_per_atom": 36, "magnetic_order": "ferromagnetic"}, "notes_on_the_results": {"notes": ["By Löwdin's projections, Co's d orbitals hold 7.72 electrons, and dxy + dx²−y² − (dxz + dyz)/2 − dz² is +0.03, with z along the axis of Vzz. These counts move charge from anions to cations, so they compare only between sites with like neighbours, and to about 0.03 electron. A positive imbalance makes Vzz more positive, but uneven p orbitals, which aren't counted, often outweigh it.", "The gradient at Ni1, Ni2 and Ni3 is less sure than the known error says. In our repeats of gradients over 0.3 × 10²¹ V/m² that passed our other checks, our DFT code's and VASP's sizes differed by over a quarter at 17 of 48 sites of Ni and 12 of 44 of Ir, against 4% of all others.", "At Ni1, Ni2 and Ni3, a coarser mesh of k-points may change the gradient by up to a quarter, or by 0.04 × 10²¹ V/m² where it is small.", "The remaining notes are on the crystal's structure and ground state.", "Another structure of this formula, one built by analogy with a form of CoPt₃, in space group R-3m, lies 21 meV per atom below the crystal."]}, "run_times": {"this_property": ["Our DFT code, r²SCAN single point with electric field gradients, 2 runs (4 atoms, spin-polarised): 3.9 min (9,248 k-points) and 7.7 min (23,040 k-points) on 16 vCPUs (Intel Xeon).", "Our DFT code, r²SCAN single point (4 atoms, 5,016 k-points, spin-polarised): 65 s on 16 vCPUs (Intel Xeon).", "Together these used 3.4 vCPU-hours."]}}